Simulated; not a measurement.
{"material": "amorphous SiO₂/largely crystalline HfO₂ with an oxide layer of 75% Ta and 25% Sr", "family": "dipole layers between amorphous silica and largely crystalline hafnia", "design": {"dopant": "Ta", "codopant": "Sr", "share": 25}, "added_cations_1e14_per_cm2": {"Sr": 1.81, "Ta": 5.44}, "method": "Learned potentials made this structure. NEP89 quenched the two films, and PET-MAD relaxed them, and then, with every mass set to 25 u, melted the middle of the stack at 5000 K, held it at 3200 K for 4.5 ps, cooled it to 1400 K in 9 ps and then to 100 K, and relaxed it. r²SCAN at 500 eV (PAW, Γ point, dipole correction) then relaxed it for up to 12 steps, towards 0.12 eV/Å. Atoms tagged 0 stayed where the potentials put them, and those tagged 2 moved as one body. The undoped stacks' and crystalline oxides' values were calculated beforehand in the DFT code, with the same PAW files. A threshold shift is the vacuum step of a blank, which is the same stack with a layer of HfO₂, less this stack's.", "check_against_measurements": "This method missed its check: for six elements, differences between mean shifts were 0.32 V off, where 0.25 was allowed and predicting no change gives 0.44. That supports a large change's direction, and not its size. The other quantities are unchecked. Measured with Sr alone, in other stacks: the most negative of five caps of unknown dose (Kirsch et al., Applied Physics Letters, 2008), whose shifts were 0.25 to 0.6 V in size (Sivasubramani et al., VLSI Symposium 2007).", "limits": "There is no silicon channel, gate metal or fixed charge, and the layer was put at the interface by hand. The potentials have no explicit long-range electrostatics. PET-MAD's energies favour large dipoles more than r²SCAN's do, so it probably exaggerates differences between layers. The slab's free faces can set its gap. The melt's height is fixed by an assumed volume for each oxide, which the added thickness mostly repeats.", "note": "This is one small glass. Its step scatters from glass to glass by 0.6 to 1.2 V, depending on the layer, so only the mean of many is a prediction. A state's shares are as the DFT code divides it among the atoms, and another division would give other shares.", "zero_of_the_shifts": "The blank only adds HfO₂ to HfO₂, which should shift nothing, yet its vacuum step lies 0.26 ± 0.05 V from that of the stack with no layer, for an unknown cause. So the zero of these shifts is unsure by about that much, and those from the blank were mostly more negative than the measured ones.", "threshold_shift_of_all_cells_V": {"mean": -0.465, "standard_error": 0.065, "cells": 127, "mean_from_the_stack_with_no_layer": -0.205}, "r2SCAN": {"vacuum_step_hafnia_less_silica_eV": -0.992, "slab_gap_eV": 3.982, "highest_filled_state_shares": {"O": 0.95, "Si": 0.0, "Hf": 0.05, "Sr": 0.0, "Ta": 0.0}, "lowest_empty_state_shares": {"O": 0.36, "Si": 0.0, "Hf": 0.14, "Sr": 0.0, "Ta": 0.49}, "threshold_shift_V": -0.377, "largest_force_left_eV_per_angstrom": 0.419, "dopants": {"Sr": {"effective_coordination_number": 4.74, "oxygen_bond_angstrom": 2.567, "share_of_its_oxygens_on_Si": 0.67, "share_of_its_oxygens_on_Hf": 0.33}, "Ta": {"effective_coordination_number": 5.0, "oxygen_bond_angstrom": 1.936, "share_of_its_oxygens_on_Si": 0.19, "share_of_its_oxygens_on_Hf": 0.67}}, "Si_O_Si_bridges": 44, "oxygens_on_one_Si": 8, "O_O_bonds": 0}, "structure_from_the_learned_potentials": {"cell_angstrom": [10.5, 10.5, 30.0], "elements": "O O Si O O O O Si Si O O Si O O O Si O O Si Si Si O O Si O O O Si O O Si Si O O O O O Si Si O O O Si Si O O Si O O Si O O O O O O O O O Si O Si Si O O O O Si Si O O Si Hf O O O Hf Hf O O O Hf O Hf O Hf Hf O O Hf Hf O O O O Hf O O O O Hf Hf O Hf Hf O O O O O O O O O Hf Hf Hf Hf O O O O O Hf O O Hf O O O O Hf O O O Hf Hf O O O Hf O O O Sr O Ta Ta O Ta O O O Ta O O Sr O O O O O Ta O O O Ta O O", "tags": "1000101110101100011011011111001100111011010100010001010111100101000010001122121211112122222221222112121221121122111212221221111111121222112212211111111111111111111111111", "positions_angstrom": [[9.593, 3.843, 15.691], [0.514, 7.755, 8.229], [7.578, 5.099, 6.267], [5.448, 2.96, 7.622], [10.245, 9.866, 11.016], [6.96, 9.418, 6.05], [6.834, 7.256, 12.628], [8.34, 3.097, 12.08], [3.353, 0.123, 9.652], [1.35, 4.02, 5.683], [9.835, 7.394, 12.132], [0.034, 3.964, 6.667], [0.639, 1.844, 10.572], [3.584, 7.288, 13.873], [3.249, 5.728, 5.913], [6.077, 6.374, 8.521], [7.47, 6.648, 5.694], [9.819, 6.157, 9.911], [9.87, 0.885, 10.428], [3.808, 7.034, 6.677], [5.434, 2.575, 11.294], [6.741, 3.384, 11.874], [5.039, 7.69, 5.849], [8.319, 2.994, 15.07], [0.835, 5.244, 11.919], [8.718, 1.82, 11.125], [5.977, 1.125, 10.821], [1.991, 2.045, 11.418], [6.71, 7.757, 7.954], [0.316, 5.029, 7.859], [6.125, 10.332, 9.854], [3.311, 7.417, 12.295], [4.504, 6.445, 8.051], [2.979, 3.756, 7.754], [8.771, 2.581, 13.54], [4.661, 9.71, 9.647], [8.877, 4.652, 11.875], [4.164, 3.02, 8.578], [9.899, 5.852, 11.495], [8.136, 1.556, 15.903], [4.05, 3.232, 5.43], [1.943, 5.906, 9.648], [5.555, 2.891, 6.015], [0.385, 8.706, 12.024], [9.461, 0.794, 8.861], [3.743, 1.508, 8.987], [9.966, 0.881, 7.332], [6.883, 9.114, 10.647], [0.534, 10.145, 7.019], [2.902, 4.169, 6.163], [2.411, 9.718, 8.759], [6.197, 6.509, 10.132], [6.595, 4.036, 5.503], [4.463, 2.47, 12.596], [0.008, 2.388, 7.055], [2.864, 10.214, 13.751], [4.582, 8.076, 11.575], [2.452, 3.497, 10.807], [3.369, 5.819, 11.821], [0.559, 6.25, 8.87], [9.084, 4.483, 6.102], [6.158, 7.732, 11.262], [1.488, 8.949, 7.673], [4.869, 3.482, 10.024], [8.576, 0.774, 6.522], [6.12, 1.372, 5.84], [6.996, 5.216, 7.803], [7.029, 0.372, 6.776], [2.177, 5.067, 11.03], [2.605, 8.134, 6.787], [6.599, 0.377, 8.401], [6.583, 7.89, 6.33], [4.305, 4.016, 16.952], [5.293, 1.969, 20.332], [6.412, 5.625, 24.561], [1.492, 0.377, 22.755], [6.264, 0.878, 16.275], [2.604, 9.124, 23.037], [7.012, 7.173, 18.346], [9.269, 3.875, 22.557], [1.413, 5.975, 15.061], [6.812, 5.595, 19.464], [0.035, 0.647, 18.498], [4.137, 3.801, 20.455], [3.969, 2.127, 24.526], [3.167, 6.872, 15.78], [0.017, 0.373, 24.143], [4.022, 0.377, 22.561], [9.218, 2.126, 24.517], [2.606, 2.126, 23.046], [7.853, 5.624, 23.034], [9.216, 5.629, 24.513], [6.413, 9.12, 24.562], [2.0, 1.122, 15.6], [1.16, 2.125, 24.57], [5.268, 0.371, 24.146], [4.02, 3.874, 22.562], [0.22, 9.36, 20.714], [3.006, 9.179, 21.001], [6.739, 3.872, 22.755], [9.673, 7.81, 20.445], [5.267, 7.371, 24.14], [9.397, 8.633, 18.464], [5.267, 3.872, 24.147], [7.855, 2.123, 23.039], [8.122, 5.631, 20.931], [2.256, 7.21, 19.152], [1.49, 3.874, 22.756], [5.795, 2.496, 17.255], [10.103, 9.955, 15.848], [9.267, 7.373, 22.55], [6.74, 0.373, 22.752], [2.712, 5.352, 20.778], [8.038, 0.704, 18.73], [9.371, 0.396, 20.474], [0.015, 3.874, 24.145], [1.539, 1.967, 19.301], [2.603, 5.626, 23.04], [1.159, 5.627, 24.564], [9.271, 0.378, 22.555], [3.67, 3.04, 15.377], [4.018, 7.372, 22.556], [6.412, 2.121, 24.566], [6.818, 2.299, 19.1], [8.049, 2.171, 20.879], [2.81, 2.174, 20.928], [4.168, 0.16, 20.166], [5.092, 0.75, 14.764], [4.783, 5.547, 15.841], [5.484, 4.158, 18.881], [0.473, 3.73, 18.947], [0.014, 7.374, 24.137], [8.149, 9.128, 20.904], [1.486, 7.375, 22.745], [3.97, 9.122, 24.512], [7.853, 9.123, 23.032], [9.54, 3.933, 20.427], [2.87, 0.553, 18.851], [6.737, 7.374, 22.744], [1.161, 9.121, 24.562], [3.723, 7.368, 20.468], [9.219, 9.125, 24.507], [3.968, 5.627, 24.517], [9.068, 6.767, 15.298], [5.666, 5.137, 13.58], [1.897, 8.127, 11.777], [1.463, 9.94, 14.994], [9.246, 10.154, 17.475], [7.322, 9.524, 16.641], [3.404, 1.585, 14.162], [2.765, 5.46, 17.309], [0.064, 5.848, 20.263], [6.965, 3.798, 15.005], [5.946, 8.696, 17.894], [0.186, 6.013, 17.661], [1.888, 2.141, 13.011], [8.36, 8.557, 14.048], [2.946, 3.564, 18.771], [5.524, 0.106, 18.15], [5.079, 8.69, 19.667], [2.797, 0.648, 11.08], [5.198, 5.878, 20.581], [1.595, 5.429, 18.914], [8.061, 3.945, 18.979], [4.662, 8.083, 16.812], [2.106, 8.593, 16.048], [10.3, 5.606, 15.885], [0.254, 9.345, 13.496], [0.088, 2.048, 20.735]]}, "structure_after_r2SCAN": {"cell_angstrom": [10.5, 10.5, 30.0], "elements": "O O Si O O O O Si Si O O Si O O O Si O O Si Si Si O O Si O O O Si O O Si Si O O O O O Si Si O O O Si Si O O Si O O Si O O O O O O O O O Si O Si Si O O O O Si Si O O Si Hf O O O Hf Hf O O O Hf O Hf O Hf Hf O O Hf Hf O O O O Hf O O O O Hf Hf O Hf Hf O O O O O O O O O Hf Hf Hf Hf O O O O O Hf O O Hf O O O O Hf O O O Hf Hf O O O Hf O O O Sr O Ta Ta O Ta O O O Ta O O Sr O O O O O Ta O O O Ta O O", "tags": "1000101110101100011011011111001100111011010100010001010111100101000010001122121211112122222221222112121221121122111212221221111111121222112212211111111111111111111111111", "positions_angstrom": [[9.457, 4.116, 15.57], [0.514, 7.755, 8.229], [7.578, 5.099, 6.267], [5.448, 2.96, 7.622], [10.197, 9.94, 11.027], [6.96, 9.418, 6.05], [6.685, 7.27, 12.641], [8.318, 3.165, 12.044], [3.334, 0.136, 9.659], [1.35, 4.02, 5.683], [9.776, 7.454, 12.074], [0.034, 3.964, 6.667], [0.639, 1.892, 10.488], [3.518, 7.518, 13.824], [3.249, 5.728, 5.913], [6.077, 6.374, 8.521], [7.47, 6.648, 5.694], [9.801, 6.149, 9.883], [9.86, 0.943, 10.413], [3.808, 7.034, 6.677], [5.391, 2.611, 11.309], [6.711, 3.392, 11.908], [5.039, 7.69, 5.849], [8.366, 3.056, 14.997], [0.777, 5.271, 11.904], [8.711, 1.895, 11.09], [5.943, 1.147, 10.853], [1.972, 2.112, 11.361], [6.71, 7.757, 7.954], [0.316, 5.029, 7.859], [6.107, 10.363, 9.865], [3.236, 7.503, 12.257], [4.504, 6.445, 8.051], [2.979, 3.756, 7.754], [8.832, 2.639, 13.488], [4.651, 9.743, 9.632], [8.806, 4.733, 11.875], [4.164, 3.02, 8.578], [9.852, 5.906, 11.476], [8.258, 1.753, 15.988], [4.05, 3.232, 5.43], [1.939, 5.958, 9.661], [5.555, 2.891, 6.015], [0.305, 8.769, 12.034], [9.461, 0.794, 8.861], [3.743, 1.508, 8.987], [9.966, 0.881, 7.332], [6.837, 9.133, 10.682], [0.534, 10.145, 7.019], [2.902, 4.169, 6.163], [2.411, 9.718, 8.759], [6.184, 6.514, 10.13], [6.595, 4.036, 5.503], [4.351, 2.606, 12.555], [0.008, 2.388, 7.055], [2.688, 10.416, 13.826], [4.492, 8.094, 11.464], [2.437, 3.561, 10.748], [3.29, 5.874, 11.886], [0.559, 6.25, 8.87], [9.084, 4.483, 6.102], [6.078, 7.738, 11.243], [1.488, 8.949, 7.673], [4.874, 3.498, 10.008], [8.576, 0.774, 6.522], [6.12, 1.372, 5.84], [6.996, 5.216, 7.803], [7.029, 0.372, 6.776], [2.138, 5.111, 11.042], [2.605, 8.134, 6.787], [6.599, 0.377, 8.401], [6.583, 7.89, 6.33], [3.874, 4.375, 17.003], [4.751, 2.542, 20.304], [5.836, 6.271, 24.498], [0.917, 1.023, 22.692], [6.123, 1.594, 16.136], [2.028, 9.77, 22.974], [6.546, 7.883, 18.428], [8.694, 4.521, 22.494], [1.304, 6.244, 14.957], [6.281, 6.205, 19.381], [-0.37, 1.218, 18.406], [3.585, 4.384, 20.405], [3.393, 2.773, 24.462], [3.038, 7.246, 15.735], [-0.559, 1.02, 24.079], [3.447, 1.024, 22.498], [8.642, 2.772, 24.453], [2.031, 2.773, 22.983], [7.278, 6.27, 22.97], [8.64, 6.276, 24.449], [5.837, 9.766, 24.498], [1.76, 1.386, 15.575], [0.584, 2.771, 24.506], [4.692, 1.017, 24.083], [3.444, 4.52, 22.499], [-0.344, 9.961, 20.7], [2.45, 9.809, 20.941], [6.163, 4.518, 22.691], [9.087, 8.426, 20.38], [4.691, 8.018, 24.076], [8.909, 9.244, 18.453], [4.692, 4.519, 24.084], [7.279, 2.77, 22.976], [7.566, 6.28, 20.858], [1.682, 7.87, 19.1], [0.914, 4.521, 22.693], [5.543, 3.153, 17.182], [9.879, 10.168, 15.843], [8.691, 8.02, 22.487], [6.164, 1.019, 22.689], [2.179, 5.966, 20.672], [7.632, 1.334, 18.647], [8.844, 0.988, 20.407], [-0.561, 4.521, 24.082], [1.007, 2.576, 19.242], [2.028, 6.272, 22.976], [0.583, 6.273, 24.5], [8.695, 1.024, 22.491], [3.417, 3.353, 15.342], [3.442, 8.018, 22.492], [5.836, 2.767, 24.502], [6.335, 2.841, 19.112], [7.493, 2.789, 20.842], [2.244, 2.809, 20.883], [3.619, 0.774, 20.151], [4.925, 1.083, 14.74], [4.572, 5.816, 15.875], [4.975, 4.682, 18.899], [0.004, 4.376, 18.921], [-0.561, 8.02, 24.074], [7.572, 9.788, 20.835], [0.91, 8.021, 22.682], [3.394, 9.768, 24.449], [7.278, 9.769, 22.968], [9.017, 4.579, 20.352], [2.409, 1.212, 18.784], [6.162, 8.02, 22.681], [0.585, 9.767, 24.498], [3.195, 8.027, 20.372], [8.643, 9.771, 24.444], [3.392, 6.273, 24.454], [8.876, 6.943, 14.966], [5.458, 5.129, 13.664], [1.818, 8.208, 11.764], [1.212, 10.171, 15.016], [8.902, 10.716, 17.348], [6.99, 10.105, 16.567], [3.192, 1.795, 14.206], [2.519, 6.071, 17.377], [-0.498, 6.502, 20.104], [6.809, 3.436, 14.898], [5.541, 9.388, 17.782], [-0.159, 6.511, 17.411], [1.764, 2.282, 12.935], [8.093, 8.811, 13.93], [2.461, 4.068, 18.68], [5.169, 0.794, 17.945], [4.481, 9.386, 19.496], [2.772, 0.695, 11.077], [4.663, 6.548, 20.46], [1.127, 6.082, 18.826], [7.554, 4.548, 18.929], [4.417, 8.577, 16.639], [1.84, 8.841, 16.074], [10.14, 5.91, 15.671], [0.119, 9.417, 13.496], [-0.478, 2.671, 20.644]]}, "run_times": ["melt and quench of 2 cells with the learned potential PET-MAD, 64 runs (169 atoms): 2,132 to 3,980 s each on 4 vCPUs (AMD EPYC, Intel Xeon).", "r²SCAN relaxation, 128 runs (169 atoms): 130 to 752 s each on 16 vCPUs (AMD EPYC, Intel Xeon).", "HSE06 single point, 4 runs (169 atoms): 419 to 652 s each on 16 vCPUs (AMD EPYC)."]}